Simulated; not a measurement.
{"formula": "CdInPS", "space_group": "R3m", "property": "point defect", "of": {"defect": "S on P's site"}, "method": {"name": "r²SCAN+rVV10 supercell at one k-point, searched from several starting structures in PBEsol, corrected for its size, and set against HSE06's band edges", "program": "VASP 6.6.1, with our DFT code for the band edges and the permittivity, and pydefect 0.10.1 for the correction"}, "notes": ["Charges from +1 to −1 were calculated, in a supercell of 48 atoms whose images lie 11.0 Å apart. There, at one mean-value k-point, away from Γ, VASP relaxed eleven defect structures with PBEsol, and then, with r²SCAN+rVV10, the best at each charge that the defect held. A relaxation stops, often at its first step in the second functional, once it is predicted to gain under 4 meV more in the first or 8 meV in the second, and that gain is counted. One that runs out of steps may have up to 50 meV left. The size correction (after Kumagai and Oba) uses a static permittivity of 10.6 to 10.8 by axis.", "Only the nearest neighbours are listed, so longer bonds may be left out.", "The remaining notes are on the crystal's structure and ground state.", "The gap in r²SCAN+rVV10 is typically 20 to 30% too narrow, by our tests."], "caution": "Some of these results are doubtful; see the notes after them.", "structure": {"cell": {"a": 4.148, "c": 20.371}, "sites": [["Cd", "3a", 0, 0, 0], ["In", "3a", 0, 0, 0.4966], ["P", "3a", 0, 0, 0.1242], ["S", "3a", 0, 0, 0.6208]], "relaxed_in": "r²SCAN+rVV10", "starting_structure": "a calculated one, made by putting other elements into a structure from the Materials Project or the Crystallography Open Database and relaxing it with the learned potential PET-OMat"}, "values": {"host_band_gap_eV": 1.58, "stable_charges": [1, 0], "transition_levels": [{"charges": "+1/0", "above_valence_band_eV": 1.56, "below_conduction_band_eV": 0.01, "kind": "shallow donor"}], "formation_energy_with_fermi_level_at_valence_band_top_eV": {"+1": -0.96, "0": 0.6}, "formation_energy_with_fermi_level_in_mid_gap_eV": -0.17, "growth_for_these_energies": {"favours_the_defect": "most", "chemical_potentials_from_elements_at_0_K_eV": {"S": -1.34, "P": -0.63}, "in_equilibrium_with": ["the phases into which the crystal would decompose, in its place", "solid InP from the Materials Project", "solid InS from the Materials Project"]}, "opposite_growth": {"chemical_potentials_from_elements_at_0_K_eV": {"S": -1.53, "P": -0.24}, "in_equilibrium_with": ["the phases into which the crystal would decompose, in its place", "solid CdS from the Materials Project", "solid CdP₂ from the Materials Project", "solid Cd₃P₂ from the Materials Project"], "adds_to_formation_energy_eV": 0.58}}, "ground_state": {"method": "r²SCAN+rVV10", "program": "our DFT code", "energy_above_hull_meV_per_atom": 12, "magnetic_order": "none"}, "notes_on_the_results": {"notes": ["Aligned by the mean electrostatic potential, HSE06's valence-band top lies 0.25 eV below r²SCAN+rVV10's, and its conduction-band bottom 0.19 eV above r²SCAN+rVV10's, whose gap is 1.14 eV with the supercell's settings. Unless it is said below, a deep level stays put while those edges move, so its depth changes by that edge's shift.", "The level (+1/0) is shallow: no deeper state of its electron was found by a search that began in PBEsol, and a hydrogen-like model with a calculated band mass of 0.13 free-electron masses binds it by roughly 0.015 eV.", "At a charge of +1, it has 3 In at 2.59 Å and 1 Cd at 2.63 Å, where P had 3 In at 2.52 Å and 1 Cd at 2.53 Å.", "These energies put the crystal 12 meV per atom above its competing phases of other formulas, which is within the functional's error, so it is taken as level with them, which narrows the chemical potentials' range or fixes them.", "At a charge of −1 the extra electrons spread widely from each of the search's usual starting structures that settled in PBEsol, whose conduction band lies too low. So four distorted starting structures were relaxed again at a k-point where that band lies 0.53 eV higher. The lowest structure that kept those electrons localised was relaxed in r²SCAN+rVV10 at the usual k-point, and kept them there too.", "With the Fermi level at the valence-band top, the formation energy is 3.72 eV at a charge of −1. By these runs that charge is never stable, and in a larger cell the defect may not keep it.", "With the Fermi level less than 0.96 eV above the valence-band top its energy is below zero, so it would form until it had pushed the Fermi level back."], "on_the_method": {"known_error": "This sort of defect wasn't checked systematically, but donors' levels deeper than 0.1 eV were 0.4 eV from measured ones on average, and anion vacancies' 0.6 eV; formation energies were 0.5 eV off for Schottky and Frenkel pairs, nearly all in halides, and a like calculation of neutral oxygen vacancies was 0.8 eV off."}}, "run_times": {"this_property": ["Our DFT code, r²SCAN single point, 2 runs (4 atoms): 5 s (108 k-points) and 9 s (392 k-points) on 4 vCPUs (AMD EPYC).", "Our DFT code, r²SCAN single point with band energies, 2 runs (4 atoms, 108 k-points): 5 s (bands at 3 k-points) and 8 s (bands at 68 k-points) on 4 vCPUs (AMD EPYC).", "Our DFT code, HSE06 single point (4 atoms, 196 k-points): 12 s on 16 vCPUs (AMD EPYC).", "Our DFT code, r²SCAN single point with band energies (4 atoms, 196 k-points, bands at 4 k-points): 5 s on 4 vCPUs (AMD EPYC 9R45).", "Our DFT code, r²SCAN DFPT Γ-point phonons, permittivity and Born charges with their ground state (4 atoms, 256 k-points, 864-point k-mesh for the density and further k-points of its own for the field's response): 62 s on 4 vCPUs (Intel Xeon 6975P-C).", "pydefect, finite-size charge corrections, 11 runs: 2 to 3 s each on 4 vCPUs (AMD EPYC), summing to 31 s.", "Its runs, timed or not, include those on the perfect crystal, and any on an element, but not those behind its hull of competing phases."]}}